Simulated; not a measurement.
{"formula": "CsCrPuCl6", "space_group": "C2", "property": "altermagnetism and spin splitting", "method": {"name": "r²SCAN+U (U = 1 eV on Cr and 1 eV on Pu)", "program": "dft", "known_error": "Its classing of a given order agreed with a second analysis for all 137 antiferromagnets in our tests, so it is as sure as the calculated order and structure."}, "notes": ["These values belong to the calculated collinear order, which may well not be the real one, and another order would have others.", "The values leave out spin–orbit coupling.", "The remaining notes are on the crystal's structure and ground state.", "The moments on plutonium are the spins alone, without the orbital moment, which opposes the spin and is usually as large or larger. The real moments on plutonium, and their order, may be quite different, or they may vanish. With five 5f electrons plutonium's real moment is about 1 μB at most, and with six it is zero, so a larger spin here doesn't mean a larger real moment.", "In our tests on five chlorides and bromides, the gap in r²SCAN with a U was up to 1.5 eV too narrow.", "r²SCAN+U can choose the wrong magnetic order, or give one to a crystal that really has none.", "With a U, an order of the d orbitals can distort a crystal far more than it really does."], "caution": "The crystal's structure or ground state is in some doubt; see the notes after the results.", "structure": {"cell": {"a": 7.068, "b": 11.573, "c": 7.786, "beta": 93.31}, "sites": [["Cs", "2a", 0, 0, 0], ["Cr", "2b", 0, 0.6829, 0.5], ["Pu", "2b", 0, 0.3405, 0.5], ["Cl", "4c", 0.1337, 0.5334, 0.6839], ["Cl", "4c", 0.1712, 0.8281, 0.6725], ["Cl", "4c", 0.1929, 0.2008, 0.7216]], "relaxed_in": "r²SCAN+U (U = 1 eV on Cr and 1 eV on Pu)", "starting_structure": "a calculated one from the Alexandria database"}, "values": {"is_altermagnet": false, "largest_spin_moment_within_a_sphere_μB": 4.69}, "ground_state": {"method": "r²SCAN+U", "program": "dft", "energy_above_hull_meV_per_atom": 37, "magnetic_order": "antiferromagnetic"}, "notes_on_the_results": {"notes": ["In the calculated order, spins are opposed in 1/3 of the Cr–Pu pairs at 3.97 Å. The real crystal's pattern can be another.", "It isn't an altermagnet, since a translation takes one spin's atoms to the other's, which makes the two spins' bands the same at every k-point. None of the orders that were searched is one.", "The remaining notes are on the crystal's structure and ground state.", "The crystal's relaxation began in space group P312 with 9 atoms in the primitive cell, and didn't keep that symmetry."]}}